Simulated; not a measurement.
{"formula": "Zr5Ru19P12", "space_group": "P-62m", "property": "electric field gradients and quadrupole couplings", "method": {"name": "r²SCAN", "program": "dft", "known_error": "In our tests on 74 crystals, 83 quadrupole couplings of various elements lay typically 10% from the measured ones, and within 25% four times in five, though small ones can be far off."}, "notes": ["The gradients are for atoms at rest. Vzz is the tensor's principal value of largest size. A coupling is the size of eQVzz/h, for the isotope's tabulated quadrupole moment Q (Stone, IAEA, INDC(NDS)-0833, 2021). A site's number counts its element's sites in the structure's order."], "caution": "Some of these results are doubtful; see the notes after them.", "structure": {"cell": {"a": 12.334, "c": 3.891}, "sites": [["Zr", "2c", "1/3", "2/3", 0], ["Zr", "3g", 0.1897, 0, 0.5], ["Ru", "1a", 0, 0, 0], ["Ru", "3f", 0.5556, 0, 0], ["Ru", "3g", 0.7209, 0, 0.5], ["Ru", "6j", 0.1843, 0.8101, 0], ["Ru", "6k", 0.1281, 0.4942, 0.5], ["P", "3f", 0.3707, 0, 0], ["P", "3f", 0.8194, 0, 0], ["P", "6k", 0.1728, 0.6938, 0.5]], "relaxed_in": "r²SCAN", "starting_structure": "a calculated one from the Materials Cloud three-dimensional crystals database, as copied in the data set Massive Atomic Diversity"}, "values": {"sites": {"Zr1": {"Vzz_1e21_V_per_m2": 0.28, "asymmetry": 0.0, "isotope": "91Zr", "quadrupole_coupling_size_MHz": 1.19, "highest_NQR_line_MHz": 0.358}, "Zr2": {"Vzz_1e21_V_per_m2": -3.95, "asymmetry": 0.13, "isotope": "91Zr", "quadrupole_coupling_size_MHz": 16.8, "highest_NQR_line_MHz": 5.03}, "Ru1": {"Vzz_1e21_V_per_m2": 16.8, "asymmetry": 0.0, "Vzz_axis": "along c", "isotope": "101Ru", "quadrupole_coupling_size_MHz": 187, "highest_NQR_line_MHz": 56.1}, "Ru2": {"Vzz_1e21_V_per_m2": -9.4, "asymmetry": 0.87, "Vzz_axis": "at right angles to c (towards a neighbouring P)", "isotope": "101Ru", "quadrupole_coupling_size_MHz": 105, "highest_NQR_line_MHz": 28.3}, "Ru3": {"Vzz_1e21_V_per_m2": 5.05, "asymmetry": 0.28, "Vzz_axis": "at right angles to c", "isotope": "101Ru", "quadrupole_coupling_size_MHz": 56.2, "highest_NQR_line_MHz": 16.6}, "Ru4": {"Vzz_1e21_V_per_m2": 3.49, "asymmetry": 0.27, "Vzz_axis": "at right angles to c", "isotope": "101Ru", "quadrupole_coupling_size_MHz": 38.8, "highest_NQR_line_MHz": 11.5}, "Ru5": {"Vzz_1e21_V_per_m2": -2.26, "asymmetry": 0.43, "Vzz_axis": "at right angles to c", "isotope": "101Ru", "quadrupole_coupling_size_MHz": 25.1, "highest_NQR_line_MHz": 7.29}, "P1": {"Vzz_1e21_V_per_m2": 3.19, "asymmetry": 0.02}, "P2": {"Vzz_1e21_V_per_m2": -3.39, "asymmetry": 0.42}, "P3": {"Vzz_1e21_V_per_m2": -3.23, "asymmetry": 0.9}}}, "ground_state": {"method": "r²SCAN", "program": "dft", "energy_above_hull_meV_per_atom": 0, "magnetic_order": "none"}, "notes_on_the_results": {"notes": ["By Löwdin's projections, Ru1's d orbitals hold 7.65 electrons, and dxy + dx²−y² − (dxz + dyz)/2 − dz² is −0.19, with z along the axis of Vzz; Ru2's d orbitals hold 7.40 electrons, and dxy + dx²−y² − (dxz + dyz)/2 − dz² is −0.03, with z along the axis of Vzz; Ru3's d orbitals hold 7.49 electrons, and dxy + dx²−y² − (dxz + dyz)/2 − dz² is −0.08, with z along the axis of Vzz. These counts move charge from anions to cations, so they compare only between sites with like neighbours, and to about 0.03 electron. A positive imbalance makes Vzz more positive, but uneven p orbitals, which aren't counted, often outweigh it.", "At Zr1, Zr2, P1, P2 and P3, a coarser mesh of k-points may change the gradient by up to a quarter, or by 0.04 × 10²¹ V/m² where it is small.", "Where the asymmetry is near 1, Vzz's sign and axis say little."]}, "run_times": {"this_property": ["r²SCAN single point with electric field gradients, 2 runs (36 atoms): 37 s (176 k-points) and 57 s (325 k-points) on 16 vCPUs (AMD EPYC).", "r²SCAN single point (36 atoms, 208 k-points): 67 s on 16 vCPUs (AMD EPYC).", "Together these used 43 vCPU-minutes."]}}